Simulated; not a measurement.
{"formula": "Ca2Sc2Bi2P", "space_group": "I4/mmm", "property": "electric field gradients and quadrupole couplings", "method": {"name": "r²SCAN+rVV10", "program": "dft", "known_error": "In our tests on 74 crystals, 83 quadrupole couplings of various elements lay typically 10% from the measured ones, and within 25% four times in five, though small ones can be far off."}, "notes": ["The gradients are for atoms at rest. Vzz is the tensor's principal value of largest size. A coupling is the size of eQVzz/h, for the isotope's tabulated quadrupole moment Q (Stone, IAEA, INDC(NDS)-0833, 2021, and for Bi arXiv:2503.19488). The gradients are calculated with harder PAW data than usual, which can change the gradients at elements other than Bi by about a tenth.", "Spin–orbit coupling is left out, which can move the gradients at and beside Bi. In our tests it moved some heavy elements' by next to nothing, and Bi's in Bi₂Se₃ by over half."], "caution": "Some of these results are doubtful; see the notes after them.", "values": {"sites": {"Ca": {"Vzz_1e21_V_per_m2": -3.54, "asymmetry": 0.0, "isotope": "43Ca", "quadrupole_coupling_size_MHz": 3.49, "highest_NQR_line_MHz": 0.749}, "Sc": {"Vzz_1e21_V_per_m2": -9.53, "asymmetry": 0.25, "isotope": "45Sc", "quadrupole_coupling_size_MHz": 50.7, "highest_NQR_line_MHz": 10.8}, "Bi": {"Vzz_1e21_V_per_m2": -13.1, "asymmetry": 0.0, "Vzz_axis": "along c (towards a neighbouring Ca)", "isotope": "209Bi", "quadrupole_coupling_size_MHz": 133, "highest_NQR_line_MHz": 22.2}, "P": {"Vzz_1e21_V_per_m2": 3.21, "asymmetry": 0.0}}}, "structure": {"cell": {"a": 4.9, "c": 16.277}, "sites": [["Ca", "4e", 0, 0, 0.1712], ["Sc", "4c", 0, 0.5, 0], ["Bi", "4e", 0, 0, 0.3687], ["P", "2a", 0, 0, 0]], "relaxed_in": "r²SCAN+rVV10", "starting_structure": "a calculated one from the Alexandria database"}, "ground_state": {"method": "r²SCAN+rVV10", "program": "dft", "energy_above_hull_meV_per_atom": 58, "magnetic_order": "none"}, "notes_on_the_results": {"notes": ["By Löwdin's projections, Bi's p orbital along the axis of Vzz holds 1.41 electrons, and the two across it 1.38 each on average. These counts move charge from anions to cations, so they compare only between sites with like neighbours, and to about 0.03 electron. In our tests an imbalance of under 0.2 electron followed the gradient poorly.", "At Ca, Sc and P, a coarser mesh of k-points may change the gradient by up to a quarter, or by 0.04 × 10²¹ V/m² where it is small."]}, "run_times": {"this_property": ["r²SCAN+rVV10 single point with electric field gradients, 2 runs (7 atoms, 800 eV cutoff): 17 s (972 k-points) and 29 s (2,304 k-points) on 16 vCPUs (AMD EPYC).", "r²SCAN+rVV10 single point (7 atoms, 512 k-points): 30 s on 4 vCPUs (AMD EPYC).", "Together these used 14 vCPU-minutes."]}}